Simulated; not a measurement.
{"series": "O in place of N, in a stack of amorphous HfO₂ between TiN(001) electrodes, by its depth", "what_changes": "its depth", "about": "These values are gathered from the members' own records, and the series may have further members that aren't given here. A pair of members is compared in the methods that have both. The methods disagree on it if two put it in opposite orders, each by more than any stated margin, and it's otherwise too close to tell if one is within that margin. Signs are counted likewise. A percentage is null where the mean size is within the margin. Agreement between methods doesn't show that they're right.", "quantities": [{"quantity": "the formation energy at the electrode's Fermi level, with atoms from their elements, in eV", "methods_and_checks": ["Plane-wave PAW DFT, with waves that fade out about a cutoff of 510 eV and end at 561, a shifted 2×2×1 k-mesh and 0.2 eV of Gaussian smearing, extrapolated to none. The meta-GGA r²SCAN relaxed all the atoms, and so did the screened hybrid HSE06 for a defect that was put over 3.5 Å into the oxide. The other values, with the meta-GGA LAK's and the GGA PBEsol's, are single points on r²SCAN's structures. Each functional's last run had a search for lower electronic states, and a free spin unless a note says otherwise. A hybrid gives the oxide the widest gap of these, and is the least suited to the metal. Against 10 measured barriers for electrons, in stacks with stoichiometric interfaces, HSE06 was 1.34 eV off on average (42% of their size), mostly too low. That failed our check, as it did no better between like cases than predicting no change. Against 8 measured barriers for electrons, in stacks with oxidised interfaces, HSE06 was 0.80 eV off on average (25% of their size), mostly too low. That failed our check, as it did no better between like cases than predicting no change. A defect's shift of the barrier had the measured sign in 9 of 9 cases in HSE06, as a median over sites, though 7 of those medians were under 0.1 eV. No formation energy or size of a shift was checked. The members also differ in their sites' own bonding. The cell is neutral, so any charge on the defect comes from the electrodes, whose Fermi level sets it. Every value is for this cell's 8.6 × 10¹³ defects per cm², with no correction to a lone defect. Inside the oxide that density favours smaller charges, lowers a positive defect's levels and raises a negative one's. No value has vibrations or temperature. "], "members": [{"member": "4.2 Å inside the electrode from interface 1, where N60 had six Ti", "HSE06": -1.55, "LAK": -1.73, "r²SCAN": -1.7, "PBEsol": -1.61}, {"member": "in the electrode's outer plane at interface 1, where N113 had five Ti", "HSE06": -2.35, "LAK": -2.39, "r²SCAN": -2.37, "PBEsol": -2.3}], "agreement": {"margin": 0.05, "all methods": {"on_each_member's_sign": {"agree": 2, "disagree": 0}, "on_each_pair's_order": {"agree": 1, "disagree": 0}}, "LAK against HSE06": {"on_each_member's_sign": {"agree": 2, "disagree": 0}, "on_each_pair's_order": {"agree": 1, "disagree": 0}, "mean_difference": -0.11, "mean_absolute_difference_as_percent_of_the_mean_size": 5.6, "mean_absolute_difference_in_changes_between_members_as_percent_of_their_mean_size": 17.5}, "r²SCAN against HSE06": {"on_each_member's_sign": {"agree": 2, "disagree": 0}, "on_each_pair's_order": {"agree": 1, "disagree": 0}, "mean_difference": -0.085, "mean_absolute_difference_as_percent_of_the_mean_size": 4.4, "mean_absolute_difference_in_changes_between_members_as_percent_of_their_mean_size": 16.2}, "PBEsol against HSE06": {"on_each_member's_sign": {"agree": 2, "disagree": 0}, "on_each_pair's_order": {"agree": 1, "disagree": 0}, "mean_difference": -0.005, "mean_absolute_difference_as_percent_of_the_mean_size": 2.8, "mean_absolute_difference_in_changes_between_members_as_percent_of_their_mean_size": 13.8}}}, {"quantity": "the shift of the electron barrier at the nearer interface, in eV", "methods_and_checks": ["Plane-wave PAW DFT, with waves that fade out about a cutoff of 510 eV and end at 561, a shifted 2×2×1 k-mesh and 0.2 eV of Gaussian smearing, extrapolated to none. The meta-GGA r²SCAN relaxed all the atoms, and so did the screened hybrid HSE06 for a defect that was put over 3.5 Å into the oxide. The other values, with the meta-GGA LAK's and the GGA PBEsol's, are single points on r²SCAN's structures. Each functional's last run had a search for lower electronic states, and a free spin unless a note says otherwise. A hybrid gives the oxide the widest gap of these, and is the least suited to the metal. Against 10 measured barriers for electrons, in stacks with stoichiometric interfaces, HSE06 was 1.34 eV off on average (42% of their size), mostly too low. That failed our check, as it did no better between like cases than predicting no change. Against 8 measured barriers for electrons, in stacks with oxidised interfaces, HSE06 was 0.80 eV off on average (25% of their size), mostly too low. That failed our check, as it did no better between like cases than predicting no change. A defect's shift of the barrier had the measured sign in 9 of 9 cases in HSE06, as a median over sites, though 7 of those medians were under 0.1 eV. No formation energy or size of a shift was checked. The members also differ in their sites' own bonding. The cell is neutral, so any charge on the defect comes from the electrodes, whose Fermi level sets it. Every value is for this cell's 8.6 × 10¹³ defects per cm², with no correction to a lone defect. Inside the oxide that density favours smaller charges, lowers a positive defect's levels and raises a negative one's. No value has vibrations or temperature. "], "members": [{"member": "4.2 Å inside the electrode from interface 1, where N60 had six Ti", "HSE06": 0.0, "LAK": 0.0, "r²SCAN": 0.0, "PBEsol": 0.0}, {"member": "in the electrode's outer plane at interface 1, where N113 had five Ti", "HSE06": -0.04, "LAK": -0.04, "r²SCAN": -0.04, "PBEsol": -0.04}], "agreement": {"margin": 0.02, "all methods": {"on_each_member's_sign": {"agree": 1, "disagree": 0, "too_close_to_tell": 1}, "on_each_pair's_order": {"agree": 1, "disagree": 0}}, "LAK against HSE06": {"on_each_member's_sign": {"agree": 1, "disagree": 0, "too_close_to_tell": 1}, "on_each_pair's_order": {"agree": 1, "disagree": 0}, "mean_difference": 0.0, "mean_absolute_difference_as_percent_of_the_mean_size": null, "mean_absolute_difference_in_changes_between_members_as_percent_of_their_mean_size": 0.0}, "r²SCAN against HSE06": {"on_each_member's_sign": {"agree": 1, "disagree": 0, "too_close_to_tell": 1}, "on_each_pair's_order": {"agree": 1, "disagree": 0}, "mean_difference": 0.0, "mean_absolute_difference_as_percent_of_the_mean_size": null, "mean_absolute_difference_in_changes_between_members_as_percent_of_their_mean_size": 0.0}, "PBEsol against HSE06": {"on_each_member's_sign": {"agree": 1, "disagree": 0, "too_close_to_tell": 1}, "on_each_pair's_order": {"agree": 1, "disagree": 0}, "mean_difference": 0.0, "mean_absolute_difference_as_percent_of_the_mean_size": null, "mean_absolute_difference_in_changes_between_members_as_percent_of_their_mean_size": 0.0}}}]}